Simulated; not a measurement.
{"formula": "Y2PdGe6", "space_group": "Amm2", "property": "plasma frequency and Fermi velocity", "method": {"name": "r²SCAN", "program": "The DFT code and BoltzTraP2 26.3.1", "known_error": "In our tests on 28 metals, its plasma frequencies missed the measured ones by 13% in the median and were mostly too high, most of all in the magnets Fe and FeSn, at 1.7 and 2.6 times the measured."}, "notes": ["BoltzTraP2 interpolated the bands from 1440 irreducible k-points. The sums over the Fermi surface are at 300 K, without spin–orbit coupling. The plasma frequency is Drude's, unscreened. All electrons are taken to have one mean free path λ, which isn't calculated. Correlations that make electrons heavier are left out."], "caution": "The crystal's structure or ground state is in some doubt; see the notes after the results.", "values": {"plasma_frequency_eV": 4.07, "rms_fermi_velocity_1e5_m_per_s": 7.38, "resistivity_times_mean_free_path_1e-16_ohm_m2": 23.8, "lowest_plasma_frequency_eV": 2.4, "highest_plasma_frequency_eV": 4.96, "resistivity_times_mean_free_path_along_best_axis_1e-16_ohm_m2": 16.6, "resistivity_times_mean_free_path_along_worst_axis_1e-16_ohm_m2": 55.0}, "structure": {"cell": {"a": 4.091, "b": 4.019, "c": 21.913}, "sites": [["Y", "2a", 0, 0, 0], ["Y", "2a", 0, 0, 0.3364], ["Pd", "2b", 0.5, 0, 0.5577], ["Ge", "2a", 0, 0, 0.6218], ["Ge", "2a", 0, 0, 0.7343], ["Ge", "2b", 0.5, 0, 0.123], ["Ge", "2b", 0.5, 0, 0.2359], ["Ge", "2b", 0.5, 0, 0.4476], ["Ge", "2b", 0.5, 0, 0.8779]], "relaxed_in": "r²SCAN", "starting_structure": "a calculated one from the Materials Project"}, "ground_state": {"method": "r²SCAN", "program": "dft", "energy_above_hull_meV_per_atom": 85, "magnetic_order": "none"}, "notes_on_the_results": {"notes": ["The plasma frequency is 4.96 eV along b, 4.41 along a and 2.40 along c, with a root mean square of 4.07. On their own k-mesh, these sums have 0.23 states per eV and atom at the Fermi level.", "The resistivity times λ is 16.6 × 10⁻¹⁶ Ω m² along b, 20.9 along a and 55.0 along c, with a harmonic mean of 23.8.", "The remaining notes are on the crystal's structure and ground state.", "The crystal lies 85 meV per atom above another structure of this formula, one built by analogy with a form of Dy₂PdGe₆, in space group Cmce."]}, "run_times": {"this_property": ["r²SCAN single point with band energies (9 atoms, 240 k-points, bands at 96 k-points): 53 s on 4 vCPUs (Intel Xeon).", "r²SCAN single point with band energies, 6 runs (9 atoms, 240 k-points): from 15 s (bands at 238 k-points) to 70 s (bands at 1,440 k-points) on 16 vCPUs, summing to 4.3 min.", "BoltzTraP2, band interpolation and Boltzmann transport, 4 runs (9 atoms): from 5 s (4 bands, 96 irreducible k-points) to 15 s (5 bands, 1,440 irreducible k-points) on 4 vCPUs (AMD EPYC), summing to 32 s.", "Together these used 74 vCPU-minutes."]}}